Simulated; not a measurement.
{"formula": "CaAl2O4", "space_group": "P6_3", "property": "vacancy", "of": {"defect": "O vacancy", "site": ["O", "6c", 0.1216, 0.3837, 0.5092], "charge": 0}, "method": {"name": "r²SCAN supercell, relaxed in a fixed cell", "program": "dft", "known_error": "In 25 pure metals the vacancy's energy was 0.3 eV from the measured one on average and up to 1.1 eV off, and O's in twelve oxides 0.8 eV and up to 1.9; no alloy or metallic compound was checked, and of magnetic compounds only two oxides, whose O vacancies were 0.3 and 0.9 eV too high."}, "notes": ["It is in a supercell of 126 atoms that repeats every 11.9 Å.", "In the compound the chemical potential of O is at most its element's, and wherever it is lower, the vacancy costs less by as much.", "Only the neutral defect was calculated, though in a crystal with a gap a charged one may cost less.", "An element's sites are numbered in the order in which the structure lists them.", "The remaining notes are on the crystal's structure and ground state.", "A real form can lie above another if it is made at high pressure or temperature. DFT can also misrank two forms, as r²SCAN puts rutile above anatase, and hcp Co above bcc.", "The gap in r²SCAN is typically 20 to 30% too narrow, by our tests."], "caution": "The crystal's structure or ground state is in some doubt; see the notes after the results.", "values": {"formation_energy_with_its_atom_put_in_its_element_eV": 6.46, "the_same_with_no_atom_moved_eV": 6.87, "element_as": "O₂ molecules", "change_of_net_moment_muB": 0.0}, "structure": {"cell": {"a": 8.745, "c": 8.094}, "sites": [["Ca", "2a", 0, 0, 0], ["Ca", "2b", "1/3", "2/3", 0.0031], ["Ca", "2b", "1/3", "2/3", 0.5708], ["Al", "6c", 0.0207, 0.3392, 0.705], ["Al", "6c", 0.0278, 0.3419, 0.3118], ["O", "6c", 0.0984, 0.553, 0.787], ["O", "6c", 0.111, 0.2244, 0.8033], ["O", "6c", 0.1216, 0.3837, 0.5092], ["O", "6c", 0.2081, 0.7909, 0.1768]], "relaxed_in": "r²SCAN", "starting_structure": "a calculated one from the Materials Project"}, "ground_state": {"method": "r²SCAN", "program": "dft", "energy_above_hull_meV_per_atom": 20, "magnetic_order": "none"}, "notes_on_the_results": {"notes": ["Of the sites that DFT relaxed, the cheapest is O3.", "Relaxing moves the nearest atoms: 2 Al by 0.21 Å inwards on average. The only distance that shortens by 0.4 Å or more, to under 3.6 Å, is Al–Al, from 3.18 to 2.71 Å.", "The crystal's gap in r²SCAN is 4.97 eV, and the vacancy leaves 2.0 electrons in it, about 2.1 eV above the valence band.", "A learned potential (PET-OMat) gave DFT its first guesses, and found no other low minimum by pushing the atoms around this vacancy. Also relaxed: O4, 0.11 eV higher (its largest move is Al's 0.16 Å and its highest filled level lies about 1.9 eV above the valence band); O2, 0.11 eV higher (its largest move is Ca's 0.25 Å and its highest filled level lies about 2.1 eV above the valence band); O1, 0.20 eV higher (its largest move is Al's 0.22 Å and its highest filled level lies about 1.8 eV above the valence band).", "The remaining notes are on the crystal's structure and ground state.", "The crystal lies 20 meV per atom above another structure of this formula, one from the Materials Project in space group P2_1/m."]}, "run_times": {"this_property": ["The learned potential PET-OMat, relaxations of a supercell with a vacancy (125 atoms, 4 defect positions): 2.8 min on 16 vCPUs (Intel Xeon).", "r²SCAN relaxation in a fixed cell, 6 runs (4 k-points): from 43 s (126 atoms, 5 steps) to 2.5 min (125 atoms, 23 steps) on 16 vCPUs (AMD EPYC), summing to 6.8 min.", "r²SCAN single point, 18 runs: from 21 s (42 atoms, 81 k-points) to 2.4 min (125 atoms, 3×3×3 k-mesh) on 16 vCPUs (AMD EPYC), summing to 18 min.", "r²SCAN single point (42 atoms, 12 k-points): 23 s on 4 vCPUs (AMD EPYC).", "Together these used 7.3 vCPU-hours.", "Its runs, timed or not, include those on the perfect crystal, but not any shared ones behind its element's energy."]}}